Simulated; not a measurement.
{"formula": "SrPt2As2", "space_group": "P4/nmm", "property": "plasma frequency and Fermi velocity", "method": {"name": "r²SCAN", "program": "The DFT code and BoltzTraP2 26.3.1", "known_error": "In our tests on 28 metals, its plasma frequencies missed the measured ones by 13% in the median and were mostly too high, most of all in the magnets Fe and FeSn, at 1.7 and 2.6 times the measured."}, "notes": ["BoltzTraP2 interpolated the bands from 660 irreducible k-points. The sums over the Fermi surface are at 300 K, without spin–orbit coupling. The plasma frequency is Drude's, unscreened. All electrons are taken to have one mean free path λ, which isn't calculated. Correlations that make electrons heavier are left out.", "The remaining notes are on the crystal's structure and ground state.", "A real form can lie above another if it is made at high pressure or temperature. DFT can also misrank two forms, as r²SCAN puts rutile above anatase, and hcp Co above bcc."], "caution": "The crystal's structure or ground state is in some doubt; see the notes after the results.", "structure": {"origin_choice": 2, "cell": {"a": 4.509, "c": 9.853}, "sites": [["Sr", "2c", 0.25, 0.25, 0.2517], ["Pt", "2a", 0.75, 0.25, 0], ["Pt", "2c", 0.25, 0.25, 0.6174], ["As", "2b", 0.75, 0.25, 0.5], ["As", "2c", 0.25, 0.25, 0.8723]], "relaxed_in": "r²SCAN", "starting_structure": "a calculated one from the Materials Project"}, "values": {"plasma_frequency_eV": 4.17, "rms_fermi_velocity_1e5_m_per_s": 4.6, "resistivity_times_mean_free_path_1e-16_ohm_m2": 15.9, "lowest_plasma_frequency_eV": 2.39, "highest_plasma_frequency_eV": 4.82, "resistivity_times_mean_free_path_along_best_axis_1e-16_ohm_m2": 12.0, "resistivity_times_mean_free_path_along_worst_axis_1e-16_ohm_m2": 46.0}, "ground_state": {"method": "r²SCAN", "program": "dft", "energy_above_hull_meV_per_atom": 81, "magnetic_order": "none"}, "notes_on_the_results": {"notes": ["The plasma frequency is 4.82 eV in the ab plane and 2.39 along c, with a root mean square of 4.17.", "The resistivity times λ is 12.0 × 10⁻¹⁶ Ω m² in the ab plane and 46.0 along c, with a harmonic mean of 15.9.", "The remaining notes are on the crystal's structure and ground state.", "Another structure of this formula, one from the Materials Project in space group P2_1/c, lies 15 meV per atom below the crystal."]}, "run_times": {"this_property": ["r²SCAN single point with band energies (10 atoms, 216 k-points, bands at 50 k-points): 23 s on 4 vCPUs (AMD EPYC).", "r²SCAN single point with band energies, 6 runs (10 atoms, 216 k-points): from 10 s (bands at 115 k-points) to 18 s (bands at 660 k-points) on 16 vCPUs (AMD EPYC), summing to 95 s.", "BoltzTraP2, band interpolation and Boltzmann transport, 4 runs (10 atoms, 5 bands): from 6 s (50 irreducible k-points) to 8 s (660 irreducible k-points) on 4 vCPUs (Intel Xeon), summing to 26 s.", "Together these used 29 vCPU-minutes."]}}